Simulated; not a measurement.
{"formula": "LaGaTiO5", "space_group": "C2/c", "property": "large polarons", "method": {"name": "r²SCAN, by Fröhlich's model and Feynman's solution of it, from the band masses, the Born charges and the vibrations at Γ", "program": "dft", "known_error": "In our tests on six simple semiconductors and halides, the electrons' coupling lay within 20% of the value that follows from measurements in five (listed by Devreese, arXiv:cond-mat/0004497) and was half of it in CuCl (whose measured phonon we took from memory), and holes, edges of d or f bands and compounds of Pb, Bi or Po weren't tested."}, "notes": ["Masses are in electron masses, at the polar phonons' energy from each band edge, and α is the Fröhlich coupling. The model leaves out short-range forces, which can trap a carrier whatever its α.", "Here k is in the reciprocal vectors of the cell that is given.", "The remaining notes are on the crystal's structure and ground state.", "In a wide-gap oxide of Ti, V, Nb, Ta, Mo or W, the gap in r²SCAN is typically 0 to 15% below the measured edge of absorption, by our tests."], "structure": {"cell": {"a": 6.709, "b": 9.115, "c": 7.216, "beta": 112.3}, "sites": [["La", "4e", 0, 0.3304, 0.25], ["Ga", "4e", 0, 0.6842, 0.25], ["Ti", "4a", 0, 0, 0], ["O", "4e", 0, 0.0655, 0.25], ["O", "8f", 0.1034, 0.2029, 0.5965], ["O", "8f", 0.1937, 0.4435, 0.9256]], "relaxed_in": "r²SCAN", "starting_structure": "a calculated one from the Alexandria database"}, "values": {"electron_frohlich_coupling": 3.49, "electron_polaron_binding_meV": 250, "electron_polaron_mass_m_e": 4.0, "hole_frohlich_coupling": 4.56, "hole_polaron_binding_meV": 332, "hole_polaron_mass_m_e": 9.6, "mean_longitudinal_polar_phonon_meV": 68}, "ground_state": {"method": "r²SCAN", "program": "dft", "energy_above_hull_meV_per_atom": 30, "magnetic_order": "none"}, "notes_on_the_results": {"notes": ["ε∞ is 4.72 and ε₀ is 73.3, and 1/ε∞ − 1/ε₀, as a mean over directions, is 0.193. The longitudinal polar modes that screen most lie between 35 and 94 meV.", "Electrons, at Γ: the conductivity mass is 1.7, and α uses ⟨√m⟩² = 1.5. Summed over the polar modes, α is 3.49, and with a mean phonon of 68 meV the length √(ħ/2mω) is 6.0 Å. The polaron is bound by 250 meV, and its mass is 4.0. With the band's anisotropy, the coupling adds to the polaron's mass, to first order, as α = 4.02 would in a round band. By direction and band, the masses run from about 0.77 to 3.1 or more, so one mass stands for them only roughly. Another valley at the zone-boundary point k = (0.5, 0.5, 0), 0.11 eV further from the gap, is left out.", "Holes, at a point near k = (0.3, 0.02, −0.23): the conductivity mass is 2.6, and α uses ⟨√m⟩² = 2.6. Summed over the polar modes, α is 4.56, and with a mean phonon of 68 meV the length √(ħ/2mω) is 4.6 Å. The polaron is bound by 332 meV, and its mass is 9.6. With the band's anisotropy, the coupling adds to the polaron's mass, to first order, as α = 5.28 would in a round band. By direction and band, the masses run from about 1.2 to 6.2 or more, so one mass stands for them only roughly. So heavy a carrier, with so short a length, may really be a small polaron, which this model doesn't describe. The band is no ellipsoid, and by a rough estimate its warping could change the polaron's mass by a tenth to a fifth.", "Each band within 0.12 eV of an edge is calculated out to 0.4 Å⁻¹ from it, and interpolated smoothly between the calculated directions. The conductivity mass is from the carriers' mean squared speed in those bands, by Boltzmann's weights. Their kT is set to two fifths of the phonons' energy, so that a parabolic band's current would be carried at that energy.", "For the coupling and the range of masses, a band is taken as a parabola in each direction, which understates α and the polaron's mass where it flattens further out. Where it doesn't reach the phonons' energy, the parabola is fitted where it comes nearest to that, and is rough. In the coupling, a split-off band counts by its Boltzmann factor at 300 K, or is left out if it's over 0.04 eV away and flat in some direction. A polaron's mass is the conductivity mass times the factor that Feynman's whole solution gives for the ellipsoid that best fits its band."]}, "run_times": {"this_property": ["r²SCAN DFPT Γ-point phonons, permittivity and Born charges with their ground state (16 atoms, 48 k-points, further k-points of its own for the field's response): 44 s on 16 vCPUs (AMD EPYC).", "r²SCAN DFPT Γ-point phonons with their ground state (16 atoms, 175 k-points): 1.9 min on 16 vCPUs (AMD EPYC).", "r²SCAN single point with band energies, 2 runs (16 atoms, 48 k-points): 12 s (bands at 105 k-points) and 20 s (bands at 393 k-points) on 16 vCPUs (AMD EPYC).", "r²SCAN single point with band energies, 4 runs (16 atoms, 48 k-points): from 8 s (bands at 1 k-point) to 10 s (bands at 7 k-points) on 4 vCPUs (AMD EPYC), summing to 37 s.", "Together these used 54 vCPU-minutes."]}}